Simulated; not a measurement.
{"formula": "Y4BiSeS2", "space_group": "P2/m", "property": "electric field gradients and quadrupole couplings", "method": {"name": "r²SCAN", "program": "dft", "known_error": "In our tests on 74 crystals, 83 quadrupole couplings of various elements lay typically 10% from the measured ones, and within 25% four times in five, though small ones can be far off."}, "notes": ["The gradients are for atoms at rest. Vzz is the tensor's principal value of largest size. A coupling is the size of eQVzz/h, for the isotope's tabulated quadrupole moment Q (Stone, IAEA, INDC(NDS)-0833, 2021, and for Bi arXiv:2503.19488). A site's number counts its element's sites in the structure's order. The gradients are calculated with harder PAW data than usual, which can change the gradients at elements other than Bi by about a tenth.", "Spin–orbit coupling is left out, which can move the gradients at and beside Bi. In our tests it moved some heavy elements' by next to nothing, and Bi's in Bi₂Se₃ by over half.", "At Y1, Y2, Se, S1 and S2, a coarser mesh of k-points may change the gradient by up to a quarter, or by 0.04 × 10²¹ V/m² where it is small."], "values": {"sites": {"Y1": {"Vzz_1e21_V_per_m2": -3.5, "asymmetry": 0.28}, "Y2": {"Vzz_1e21_V_per_m2": 3.23, "asymmetry": 0.14}, "Bi": {"Vzz_1e21_V_per_m2": -4.0, "asymmetry": 0.11, "Vzz_axis": "at 13° to its shortest bond (to Y)", "isotope": "209Bi", "quadrupole_coupling_size_MHz": 40.8, "highest_NQR_line_MHz": 6.8}, "Se": {"Vzz_1e21_V_per_m2": 4.39, "asymmetry": 0.78}, "S1": {"Vzz_1e21_V_per_m2": -1.64, "asymmetry": 0.25, "isotope": "33S", "quadrupole_coupling_size_MHz": 2.75, "highest_NQR_line_MHz": 1.39}, "S2": {"Vzz_1e21_V_per_m2": -1.02, "asymmetry": 0.16, "isotope": "33S", "quadrupole_coupling_size_MHz": 1.71, "highest_NQR_line_MHz": 0.861}}}, "structure": {"cell": {"a": 7.053, "b": 4.069, "c": 7.168, "beta": 109.07}, "sites": [["Y", "2m", 0.2499, 0, 0.7242], ["Y", "2n", 0.2704, 0.5, 0.2832], ["Bi", "1a", 0, 0, 0], ["Se", "1e", 0.5, 0.5, 0], ["S", "1f", 0, 0.5, 0.5], ["S", "1g", 0.5, 0, 0.5]], "relaxed_in": "r²SCAN", "starting_structure": "a calculated one from the Alexandria database"}, "ground_state": {"method": "r²SCAN", "program": "dft", "energy_above_hull_meV_per_atom": 53, "magnetic_order": "none"}, "notes_on_the_results": {"notes": ["By Löwdin's projections, Bi's p orbital along the axis of Vzz holds 1.34 electrons, and the two across it 1.32 each on average. These counts move charge from anions to cations, so they compare only between sites with like neighbours, and to about 0.03 electron. In our tests an imbalance of under 0.2 electron followed the gradient poorly."]}, "run_times": {"this_property": ["r²SCAN single point with electric field gradients, 2 runs (8 atoms, 800 eV cutoff): 38 s (960 k-points) and 40 s (1,920 k-points) on 16 vCPUs (AMD EPYC).", "r²SCAN single point (8 atoms, 432 k-points): 13 s on 16 vCPUs (AMD EPYC).", "Together these used 24 vCPU-minutes."]}}